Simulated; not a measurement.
{"property": "how strain changes a hop's barrier", "host": "bixbyite Sc2O3", "formula": "Sc2O3", "defect": "an interstitial P", "symbol": "P_i", "method": "Plane-wave PAW DFT in our DFT code, in a supercell of 160 sites with one k-point away from Γ, Gaussian smearing of 0.01 eV and no symmetry, at 0 K and without vibrations, dispersion or spin–orbit coupling. The starts are the lowest form and the highest saddle of the lowest path for long-range travel that a search with elastic bands had found in r²SCAN, without strain and with an older build. r²SCAN relaxed the atoms to 0.005 eV/Å without strain, and to 0.01 at each strain of the series. The saddle, to twice those forces, came from a minimum-mode search that tested its curvature and order once but not its ends, and was mostly followed by relaxations across that mode and our own Newton steps along it. HSE06 and PBEsol each moved the atoms again, without strain. Each method has its own lattice and elastic constants, and its cutoff's middle is 570 eV in r²SCAN, 510 eV in HSE06 and 510 eV in PBEsol. Each relaxed cell was searched for lower electronic states. A strained one starts from the unstrained structure and magnetic order, so another form may come lower under strain. Dipoles come from the stress less the perfect supercell's, averaged over the defect's own symmetry. Charged formation energies have Kumagai and Oba's correction, with r²SCAN's static permittivity and its slope in the strain. Their dipoles take the band edge's own slope, in place of the program's estimated offset. A barrier is a plain difference of energies.", "known_error": "This kind missed its check against measurements. The main methods missed five measured migration volumes, all small, by 93% of their mean size on average. Only one was in a host with a gap, germanium, where r²SCAN has the right sign but over twice the size. No saddle's anisotropy was checked. A migration volume can depend on the supercell's size, mostly in oxides and Ge. In r²SCAN a larger supercell changed 13 of 77 migration volumes by over 10% and 0.5 Å³, with a median of 19% among those. Ten of them were among the 32 in oxides, and two among the five in Ge.", "definitions": "Strain and stress are positive in tension. The conventional cell's a lies along x and its b in the plane of x and y, and tensors are listed as xx, yy, zz, yz, xz and xy. The elastic dipole is minus the formation energy's slope in the strain, with the atoms' chemical potentials fixed. The relaxation volume is that energy's slope in the pressure, where 1 Å³ is 6.24 meV/GPa. It's the crystal's change of volume at a fixed number of sites. An atom's listed neighbours are only its nearest, and may leave out bonds that are over about a tenth longer. A charged defect's values depend on where its electrons go, and have the Fermi level tied to the valence band's top unless they name the conduction band. Where a strain splits either edge, dipoles and slopes take its mean. The barrier is the saddle's energy over the lowest form's, which needn't lie beside it, and leaves out the defect's formation. The migration dipole is the saddle's less the mean over the lowest form's orientations, and a positive migration volume means that pressure raises the barrier. Under biaxial strain the crystal is a film on the named plane with a free face, and under uniaxial stress a bar along the named direction with free sides, both by linear elasticity. Slopes are for the printed orientation under each equivalent plane or direction. The series takes at each sign the one that lowers the energy most, as if the defect could turn, and does so for the form and the saddle separately, so it gives the easiest copy of this hop, which needn't be enough for long-range travel. The barrier's slopes hold only while a strain splits the lowest form's orientations by less than kT.", "notes": ["In its lowest form the added P has taken a site of O, and the atom between the sites is the O that it ousted.", "Another path's top lay within 0.15 eV of this saddle, and could come lower under strain.", "This charge needn't be the stable one at a given Fermi level."], "host_crystal": {"space_group": "Ia-3", "a_b_c_Å": {"r²SCAN": [9.834, 9.834, 9.834], "HSE06": [9.825, 9.825, 9.825], "PBEsol": [9.788, 9.788, 9.788]}, "volume_per_atom_Å3": {"r²SCAN": 11.89, "HSE06": 11.85, "PBEsol": 11.72}, "bulk_modulus_GPa": {"r²SCAN": 182, "HSE06": 182, "PBEsol": 179}, "elastic_constants_in_r²SCAN_GPa": {"C11": 288, "C12": 129, "C44": 93}, "band_gap_eV": {"r²SCAN": 4.44, "HSE06": 5.71, "PBEsol": 3.86}, "gap_under_pressure_meV_per_GPa": {"r²SCAN": 8.3, "HSE06": 8.1, "PBEsol": 6.1}}, "lowest_form": {"charge": -1, "net_spin_μB": 0, "structure_in_r²SCAN": {"point_group_within_0.1_Å": "1", "in_words": "One P has 1 O at 1.67 Å and 2 Sc at 2.32 to 2.34 Å, and lies 0.48 Å from a site of O, which in the perfect crystal has 4 neighbours at a mean 2.12 Å. One O lies between the sites, with 1 P at 1.67 Å and 3 Sc at 2.21 to 2.35 Å. The host's other largest moves are Sc by 0.39 Å, Sc by 0.31 Å and O by 0.30 Å.", "nearest_atoms_Å": ["O 0.74 -0.36 0.13", "P -0.74 0.36 -0.13", "Sc 0.30 0.94 1.86", "Sc -0.19 -1.69 -1.40", "Sc -2.52 0.91 -1.55", "Sc 2.36 0.79 -1.13", "O 1.79 -0.42 2.48"]}, "Bader_charges_and_volumes_in_r²SCAN": "P -0.27 e and 18.4 Å³; O -1.45 e and 11.2 Å³; the perfect host's O -1.40 e and 14.1 Å³; the perfect host's Sc +2.10 e and 8.6 Å³", "elastic_dipole_eV": {"r²SCAN": [14.4, 19.8, 26.6, 5.7, 9.6, -0.4], "HSE06": [14.6, 19.7, 27.0, 5.4, 9.9, -0.5], "PBEsol": [13.5, 18.3, 24.7, 5.5, 9.4, -0.6]}, "relaxation_volume_Å3": {"r²SCAN": 17.8, "HSE06": 17.9, "PBEsol": 16.8}, "relaxation_volume_with_the_Fermi_level_at_the_conduction_band_Å3": {"r²SCAN": 16.5, "HSE06": 16.6, "PBEsol": 15.8}}, "saddle": {"charge": -1, "net_spin_μB": 0, "structure_in_r²SCAN": {"point_group_within_0.1_Å": "1", "in_words": "One P has 1 O at 1.62 Å and 1 Sc at 2.33 Å, and lies 0.43 Å from a site of O, which in the perfect crystal has 4 neighbours at a mean 2.12 Å. One O lies between the sites, with 1 P at 1.62 Å and 2 Sc at 2.10 to 2.20 Å. The host's other largest moves are Sc by 0.50 Å, O by 0.44 Å, O by 0.36 Å and O by 0.31 Å.", "nearest_atoms_Å": ["O -0.65 -0.41 0.25", "P 0.65 0.41 -0.25", "Sc -2.74 -0.29 0.36", "Sc -0.58 -2.61 0.32", "O -1.80 -1.60 -1.33", "O 0.97 -1.51 1.48", "Sc 2.63 -0.50 0.56", "O 3.59 -1.63 1.94"]}, "Bader_charges_and_volumes_in_r²SCAN": "P -0.26 e and 19.5 Å³; O -1.47 e and 9.7 Å³", "elastic_dipole_eV": {"r²SCAN": [28.2, 20.1, 20.4, 0.3, 8.4, -6.4], "HSE06": [28.5, 20.4, 20.4, 0.2, 8.4, -6.6], "PBEsol": [26.7, 18.8, 19.0, 0.4, 8.1, -6.3]}, "relaxation_volume_Å3": {"r²SCAN": 20.1, "HSE06": 20.3, "PBEsol": 19.2}, "relaxation_volume_with_the_Fermi_level_at_the_conduction_band_Å3": {"r²SCAN": 18.8, "HSE06": 19.0, "PBEsol": 18.3}}, "hop": {"largest_moves_between_its_ends": "O by (0.4, -0.1, 1.9) Å, O by (0.3, 1.4, 1.4) Å and O by (-0.5, -0.3, 0.7) Å", "barrier_eV": {"r²SCAN": 1.21, "HSE06": 1.22, "PBEsol": 1.19}, "migration_dipole_eV": {"r²SCAN": [8.0, -0.2, 0.1, 0.3, 8.4, -6.4], "HSE06": [8.1, -0.1, 0.0, 0.2, 8.4, -6.6], "PBEsol": [7.8, 0.0, 0.2, 0.4, 8.1, -6.3]}, "migration_volume_Å3": {"r²SCAN": 2.3, "HSE06": 2.3, "PBEsol": 2.4}, "slopes_of_the_barrier": {"meV_per_%_of_biaxial_strain": {"(0 0 1)": {"r²SCAN": -77, "HSE06": -80, "PBEsol": -77}, "(0 1 0)": {"r²SCAN": -82, "HSE06": -81, "PBEsol": -80}, "(1 0 0)": {"r²SCAN": 73, "HSE06": 71, "PBEsol": 70}}, "meV_per_%_of_strain_under_uniaxial_stress": {"[1 1 0]": {"r²SCAN": 50, "HSE06": 51, "PBEsol": 49}, "[1 -1 0]": {"r²SCAN": -109, "HSE06": -112, "PBEsol": -107}, "[1 0 -1]": {"r²SCAN": 73, "HSE06": 74, "PBEsol": 70}, "[1 0 1]": {"r²SCAN": -136, "HSE06": -135, "PBEsol": -131}, "[0 1 -1]": {"r²SCAN": 31, "HSE06": 30, "PBEsol": 31}, "[0 1 1]": {"r²SCAN": 24, "HSE06": 25, "PBEsol": 22}}}, "classical_rates_with_an_assumed_prefactor_of_1e13_per_s": {"at_400_°C": {"log10_of_hops_per_s": {"r²SCAN": 4.0, "HSE06": 3.8, "PBEsol": 4.1}, "factor_at_1_GPa_of_pressure": {"r²SCAN": 0.78, "HSE06": 0.78, "PBEsol": 0.77}, "range_of_the_methods_in_decades": 0.2}}}, "agreement_of_the_methods": "Each of the defect's volumes and slopes has 3 methods. Of the 14 that aren't close to zero, they agree on every sign, and their range is a median 4% of the largest size. With r²SCAN in VASP at 600 eV, on the same lattice, elastic constants and k-points, the migration volume is 2.3 Å³ against 2.3, which differs by 0% of the host's volume per atom. Its dipole's components change by up to 0.0 eV and its principal values by 0.0, of at most 15.2.", "series_in_r²SCAN": {"hydrostatic_pressure": {"volume_change_%": [-1.5, 0.0, 1.5], "pressure_GPa": [2.83, 0.0, -2.64], "lowest_form": {"mean_distance_from_P_to_its_1_nearest_O_Å": [1.664, 1.667, 1.67]}, "saddle": {"mean_distance_from_P_to_its_1_nearest_O_Å": [1.611, 1.617, 1.622]}, "barrier_eV": [1.248, 1.209, 1.17]}, "biaxial_strain_on_(0 0 1)_unless_another_is_named": {"strain_%": [-2.0, -1.0, 0.0, 1.0, 2.0], "stress_GPa": [-6.42, -3.11, 0.0, 2.92, 5.64], "volume_change_per_unit_strain": 1.1, "lowest_form": {"plane": ["(0 0 1)", "(0 0 1)", null, "(1 0 0)", "(1 0 0)"], "mean_distance_from_P_to_its_1_nearest_O_Å": [1.669, 1.668, 1.667, 1.671, 1.675]}, "saddle": {"plane": ["(1 0 0)", "(1 0 0)", null, "(0 1 0)", "(0 1 0)"], "mean_distance_from_P_to_its_1_nearest_O_Å": [1.618, 1.618, 1.617, 1.614, 1.618]}, "barrier_eV": [1.27, 1.248, 1.209, 1.227, 1.229]}, "uniaxial_stress_along_[1 1 0]_unless_another_is_named": {"strain_%": [-1.0, 0.0, 1.0], "stress_GPa": [-2.34, 0.0, 2.25], "volume_change_per_unit_strain": 0.42, "lowest_form": {"direction": ["[1 0 -1]", null, "[1 0 1]"], "mean_distance_from_P_to_its_1_nearest_O_Å": [1.667, 1.667, 1.67]}, "saddle": {"direction": ["[1 0 -1]", null, "[1 0 1]"], "mean_distance_from_P_to_its_1_nearest_O_Å": [1.614, 1.617, 1.612]}, "barrier_eV": [1.251, 1.209, 1.188]}}, "run_times": ["r²SCAN relaxation and search for lower states of the perfect supercell, in our DFT code (160 atoms): 311 s on 8 vCPUs (AMD EPYC).", "r²SCAN relaxation and search for lower states, in our DFT code (161 atoms): 396 s on 8 vCPUs (AMD EPYC 9755).", "r²SCAN relaxations and searches for lower states under strain of the perfect supercell, in our DFT code, 6 runs (160 atoms): 551 to 1,122 s each on 8 vCPUs (AMD EPYC).", "r²SCAN relaxations and searches for lower states under strain, in our DFT code (161 atoms): 4,637 s on 8 vCPUs (AMD EPYC 9755).", "r²SCAN saddle search and search for lower states, in our DFT code (161 atoms): 2,307 s on 8 vCPUs (AMD EPYC 9755).", "r²SCAN saddle searches and searches for lower states under strain, in our DFT code (161 atoms): 7,333 s on 8 vCPUs (AMD EPYC 9755).", "HSE06 relaxation and search for lower states of the perfect supercell, in our DFT code (160 atoms): 33 s on one H200.", "HSE06 relaxation and search for lower states, in our DFT code (161 atoms): 42 s on one H100.", "HSE06 saddle search and search for lower states, in our DFT code (161 atoms): 38 s on one H100.", "PBEsol relaxation and search for lower states of the perfect supercell, in our DFT code (160 atoms): 114 s on 8 vCPUs (AMD EPYC).", "PBEsol relaxation and search for lower states, in our DFT code (161 atoms): 229 s on 8 vCPUs (AMD EPYC 9755).", "PBEsol saddle search and search for lower states, in our DFT code (161 atoms): 276 s on 8 vCPUs (AMD EPYC 9755)."]}